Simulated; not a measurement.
{"formula": "Sr4Cu2Fe3O8Se2", "space_group": "I4/mmm", "property": "surface energy and work function", "of": {"face": "(1 0 1)", "terminations": ["Fe2O2, with 2 O at 0.22 Å, Fe2O2 at 0.43 Å and 2 O at 0.65 Å beneath it as cut", "2 Se, with 2 Cu at 0.16 Å beneath it as cut"]}, "method": {"name": "r²SCAN on a slab", "program": "dft", "known_error": "In our r²SCAN tests on four faces of Fe and Ni, work functions were 0.25 to 1.0 eV too low, and Fe's mean surface energy matched measurement; other magnets' are untested."}, "notes": ["The slab was started in the crystal's magnetic order, and no other was tried at the face.", "The surface stress is rough: in our test on one face of a metal, it went from 0.8 to 1.9 N/m with the mesh and the thickness.", "The moments are sizes, for each element's outermost atoms, however deep those lie. Each is within a sphere whose radius is about 0.4 of its atom's shortest bond, so a change in that bond at the face changes the value by that alone.", "The slab's two sides differ, so its energy and stress are their means, and any pair of numbers is in the order of the terminations.", "The slab is bare and stoichiometric. A learned potential (PET-OMat) chose its cut and starting positions, from which r²SCAN relaxed it, with its middle held. A reconstruction may have been missed, and no other thickness was tried.", "The remaining notes are on the crystal's structure and ground state.", "r²SCAN binds monovalent Cu in oxides too weakly against divalent Cu and the metal, by about 0.1 eV for each Cu atom in our test against measurement. So it makes Cu₂O unstable against CuO and Cu, though the real one is stable.", "Without a U, r²SCAN can turn an insulating oxide or halide with moments into a metal.", "r²SCAN can give a metal moments that are too large, or that the real one lacks, and can choose the wrong order."], "caution": "The crystal's structure or ground state is in some doubt; see the notes after the results.", "values": {"mean_surface_energy_J_per_m2": 0.89, "work_function_eV": [5.32, 3.41], "mean_tensile_surface_stress_averaged_over_directions_N_per_m": 1.5, "outer_atoms_move_out_from_slab_middle_A": [{"O": 0.09, "Fe": -0.08}, {"Se": 0.15}], "moment_within_spheres_of_topmost_atoms_μB": [{"Fe": 3.48}, {"Fe": 3.56}], "their_moment_within_spheres_in_the_crystal_μB": [{"Fe": 3.54}, {"Fe": 3.54}]}, "structure": {"cell": {"a": 3.896, "c": 36.241}, "sites": [["Sr", "4e", 0, 0, 0.3426], ["Sr", "4e", 0, 0, 0.4483], ["Cu", "4d", 0, 0.5, 0.25], ["Fe", "2a", 0, 0, 0], ["Fe", "4e", 0, 0, 0.1061], ["O", "4c", 0, 0.5, 0], ["O", "4e", 0, 0, 0.0552], ["O", "8g", 0, 0.5, 0.117], ["Se", "4e", 0, 0, 0.2083]], "relaxed_in": "r²SCAN", "starting_structure": "a calculated one from the Open Quantum Materials Database", "slab": {"atoms": 114, "thickness_A": 11.6, "surface_cell": {"a": 7.79, "b": 18.33, "gamma": 96.1}}}, "ground_state": {"method": "r²SCAN", "program": "dft", "energy_above_hull_meV_per_atom": 3, "magnetic_order": "ferrimagnetic"}, "notes_on_the_results": {"notes": ["The cut breaks 14.1 Sr–O (2.44 to 3.07 Å), 5.6 Sr–Se (3.31 to 3.32 Å), 4.2 Fe–O (1.88 to 2.02 Å), 2.8 Cu–Cu (2.75 to 2.76 Å) and 2.8 Cu–Se (2.47 Å) bonds per nm², for the two new faces together.", "Another cut of this face gives 0.94 J/m², as the mean of its two sides.", "The remaining notes are on the crystal's structure and ground state.", "In its magnetic order, a distortion shifts atoms by up to 0.07 Å, which is averaged out in the structure that is given."]}, "run_times": {"this_property": ["The learned potential PET-OMat, first guess at the structure, which DFT may not use (38 atoms): 8 s on 4 vCPUs (AMD EPYC).", "The learned potential PET-OMat, screening and relaxations of candidate slabs, 5 runs: from 11 s (at most 96 atoms) to 5.2 min (at most 129 atoms, 6 faces) on 16 vCPUs (AMD EPYC), summing to 14 min.", "r²SCAN relaxation in a fixed cell, 4 runs (spin-polarised, cell with vacuum): from 2.4 min (38 atoms, 49 k-points, 6 steps) to 21 min (114 atoms, 10 k-points, 15 steps) on 16 vCPUs (AMD EPYC), summing to 53 min.", "r²SCAN single point, 7 runs (spin-polarised): from 2.4 min (38 atoms, 100 k-points, cell with vacuum) to 15 min (114 atoms, 21 k-points, cell with vacuum) on 16 vCPUs (AMD EPYC), summing to 54 min.", "Together these used 32 vCPU-hours.", "These runs were for 4 cuts of its faces together."]}}